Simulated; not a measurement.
{"material": "P4/mbm Ta₃B₂(110) on Fm-3m Pt(111)", "family": "joints between two conductors", "design": {"substrate": "Pt", "film": "Ta3B2", "fit": 1}, "method": "One abrupt interface between two stoichiometric slabs in vacuum, at 0 K, with the film strained to the substrate. Indices are on the axes of each space group's standard setting. Each crystal was relaxed beforehand in r²SCAN+rVV10 in VASP. The learned potential PET-MAD ranked its faces and endings, and with D3 chose the arrangement, and but for magnetic metals and some other magnets set the film's thinning and inner displacements and each slab's far face, which DFT holds as they are. r²SCAN+rVV10 in our DFT code (PAW, 480 eV, dipole correction) relaxed up to 6 Å on each side of the interface, and the same atoms of each slab alone, for up to three pairs of endings. The values are those of the pair with the highest work of separation less the cost of its two cuts, which is the potential's less what the bare slabs gain in DFT.", "check_against_measurements": {"summary": "The works were compared with published values for 30 pairs. The 6 pairs of solid elements, whose values rest on estimated surface energies, were 0.27 J/m² off (root mean square), but the 24 of a metal on a carbide, nitride or boride, mostly measured as liquid drops and then raised by 28% (the median by which the solid metals' calculated surface energies exceed their liquids' measured surface tensions), were 1.3 J/m² too high on average, and their differences hardly beat predicting none (1.15 against 1.26 J/m²). The work functions of 41 faces, nearly all of elements, were 0.31 eV off, and 0.11 eV too low on average. Works between other compounds, and the distance, are unchecked. About a fifth of the library was added after this comparison: most of its magnets, ordered alloys and semimetals, every crystal of over 24 atoms, and those with Pr, Nd or a noble gas.", "properties": {"work of separation": {"bar": "missed, with an error in a change of 1.18 J/m², against a bar of 0.45 and 1.44 for predicting no change", "least_change_taken_as_resolved": "1.45 J/m²"}, "contact potential": {"bar": "missed, with an error in a change of 0.41 eV, against a bar of 0.30 and 0.82 for predicting no change", "least_change_taken_as_resolved": "0.45 eV"}}}, "warnings": ["Nothing tests how far the two crystals would react in time, or whether this interface could be grown. Other faces, endings or oxygen contents can give very different values."], "substrate": {"formula": "Pt", "space_group": "Fm-3m", "lattice_lengths_A": [3.935, 3.935, 3.935], "face": "(111)", "cells_in_the_ending": 1, "outer_planes_before_relaxing": "Pt, Pt at 2.3 Å", "bare_work_function_eV": 5.85}, "film": {"formula": "Ta3B2", "space_group": "P4/mbm", "lattice_lengths_A": [6.169, 6.169, 3.28], "face": "(110)", "cells_in_the_ending": 1, "outer_planes_before_relaxing": "Ta, Ta₂ at 0.6 Å, Ta at 1.3 Å, B at 1.9 Å", "on_the_relaxed_bare_face": "each element's outermost atom lies at a depth of 0.0 Å for Ta and 1.7 Å for B", "note": "The lattice lengths are the unstrained crystal's, and the bare levels the strained film's.", "bare_work_function_eV": 4.96}, "fit": "3 cells of Ta₃B₂(110) on 12 of Pt(111), with [1-10] along [01-1], in 80.5 Å² and 162 atoms; the film is strained by −2.0% and −4.3% in the plane and +1.7% along its normal", "values": {"work_of_separation_J_per_m2": 5.84, "shortest_distance_across_A": 2.48, "contact_potential_eV": -0.88}, "standard_errors": {"work_of_separation_J_per_m2": 0.07, "contact_potential_eV": 0.55, "shortest_distance_across_A": 0.15}, "definitions": {"work_of_separation_J_per_m2": "The energy to part the interface into two relaxed slabs, with the film still strained.", "shortest_distance_across_A": "The shortest distance between an atom of the substrate and one of the film.", "contact_potential_eV": "The film's work function less the substrate's, on the bare faces that join.", "standard_errors": "Rough allowances for tied endings, a field in a slab, charge in r²SCAN's bands or a semimetal's gap on the k-mesh. They aren't statistical, and leave out the method's own error."}, "search": ["the learned potential PET-MAD, with D3's dispersion, relaxed 30 placings of 3 pairs of endings, and has a work of separation of 5.78 J/m² for this one", "Ta₃B₂ ends, before relaxing and in one cell of its face, in Ta, Ta₂ at 0.6 Å, Ta at 1.3 Å, B at 1.9 Å"], "other_endings": ["in the same DFT with Ta₃B₂ ending in Ta, Ta at 0.6 Å, B at 1.2 Å, Ta₂B₂ at 2.2 Å (the cut goes through a plane of Ta₂, and leaves it partly filled, with Ta), which ranks 0.00 J/m² behind: contact potential −1.98 eV and work of separation 5.99 J/m², with a bare work function of 3.87 eV for Ta₃B₂ and B–Pt nearest across (its joined cell's furthest atom, of Pt, moved 3.03 Å; less sure, for a rearranged joined cell and the start of a reaction or of mixing)", "in the same DFT with Ta₃B₂ ending in B, Ta₂B₂ at 0.9 Å, B at 1.9 Å, Ta at 2.5 Å, which ranks 0.93 J/m² behind: contact potential −0.84 eV and work of separation 4.88 J/m², with a bare work function of 5.01 eV for Ta₃B₂ and B–Pt nearest across (its joined cell's furthest atom, of Pt, moved 1.26 Å; less sure, for a rearranged joined cell)", "another pair of endings ties with the first, in this ranking or in the potential's alone, so its values could have come first"], "bonding": "shortest distance across 2.48 Å (Ta–Pt, the film's atom first); contacts within 1.17 times their covalent radii and 0.7 Å of both atoms' shortest: Ta–Pt 34.8 per nm² at 2.48–3.40 Å", "structure": {"cell_A": [[-4.174, -7.23, 0.0], [8.348, -4.82, 0.0], [0.0, 0.0, 40.32]], "symbols": "Pt Pt Pt Pt Pt Pt Pt Pt Pt Pt Pt Pt Pt Pt Pt Pt Pt Pt Pt Pt Pt Pt Pt Pt Pt Pt Pt Pt Pt Pt Pt Pt Pt Pt Pt Pt Pt Pt Pt Pt Pt Pt Pt Pt Pt Pt Pt Pt Pt Pt Pt Pt Pt Pt Pt Pt Pt Pt Pt Pt Pt Pt Pt Pt Pt Pt Pt Pt Pt Pt Pt Pt B Ta Ta B B B Ta Ta Ta Ta B Ta Ta B B B Ta Ta Ta Ta B Ta Ta B B B Ta Ta Ta Ta B Ta Ta B B B Ta Ta Ta Ta B Ta Ta B B B Ta Ta Ta Ta B Ta Ta B B B Ta Ta Ta Ta B Ta Ta B B B Ta Ta Ta Ta B Ta Ta B B B Ta Ta Ta Ta B Ta Ta B B B Ta Ta Ta Ta", "substrate_atoms": 72, "positions_from_the_learned_potential_A": [[0.0, -6.42, 7.3], [-1.39, -5.62, 9.59], [1.39, -7.23, 11.84], [-0.0, -6.42, 14.1], [-1.42, -5.61, 16.4], [-1.31, -7.22, 18.69], [-1.39, -4.01, 7.3], [5.57, -8.03, 9.59], [-0.0, -4.82, 11.84], [-1.4, -4.02, 14.11], [5.55, -8.07, 16.49], [-2.65, -4.9, 19.29], [4.18, -8.83, 7.3], [2.78, -8.03, 9.59], [5.57, -9.64, 11.84], [4.17, -8.83, 14.16], [2.8, -8.04, 16.65], [2.93, -9.71, 19.09], [2.78, -6.42, 7.3], [1.39, -5.62, 9.59], [4.17, -7.23, 11.84], [2.77, -6.45, 14.12], [1.4, -5.67, 16.4], [1.46, -7.27, 19.4], [1.39, -4.01, 7.3], [0.0, -3.21, 9.59], [2.78, -4.82, 11.84], [1.41, -4.03, 14.08], [0.03, -3.26, 16.35], [0.03, -4.89, 18.69], [0.0, -1.6, 7.3], [6.96, -5.62, 9.59], [1.39, -2.41, 11.84], [0.02, -1.62, 14.09], [7.01, -5.65, 16.29], [-1.3, -2.43, 18.66], [5.57, -6.42, 7.3], [4.18, -5.62, 9.59], [6.96, -7.23, 11.84], [5.57, -6.45, 14.09], [4.14, -5.72, 16.32], [4.31, -7.32, 19.08], [4.18, -4.01, 7.3], [2.78, -3.21, 9.59], [5.57, -4.82, 11.84], [4.2, -4.03, 14.07], [2.85, -3.25, 16.32], [2.81, -4.98, 18.67], [-1.39, -8.83, 7.3], [-2.78, -8.03, 9.59], [4.17, -2.41, 11.84], [-1.37, -8.84, 14.08], [-2.73, -8.04, 16.35], [1.52, -2.48, 18.63], [-2.78, -6.42, 7.3], [4.18, -10.44, 9.59], [-1.39, -7.23, 11.84], [-2.79, -6.41, 14.11], [4.19, -10.41, 16.49], [0.06, -0.06, 18.66], [2.78, -11.24, 7.3], [1.39, -10.44, 9.59], [8.35, -4.82, 11.84], [2.8, -11.24, 14.09], [1.46, -10.37, 16.32], [5.54, -4.8, 18.36], [1.39, -8.83, 7.3], [0.0, -8.03, 9.59], [2.78, -9.64, 11.84], [1.41, -8.81, 14.12], [0.05, -8.01, 16.41], [0.15, -9.59, 18.67], [4.41, -4.17, 33.02], [5.05, -6.27, 32.39], [2.38, -10.9, 32.39], [2.77, -7.02, 32.17], [1.88, -8.55, 32.17], [4.41, -4.17, 31.29], [3.72, -8.59, 30.75], [1.28, -9.6, 30.1], [3.37, -5.96, 30.1], [5.8, -4.97, 29.45], [2.33, -7.78, 28.84], [2.97, -9.87, 27.88], [4.46, -7.3, 27.88], [4.87, -3.38, 27.88], [3.96, -4.95, 27.88], [2.33, -7.78, 26.91], [5.8, -4.97, 26.3], [3.37, -5.97, 25.66], [1.28, -9.59, 25.66], [3.72, -8.58, 25.03], [4.41, -4.16, 24.41], [5.06, -6.26, 23.45], [2.37, -10.91, 23.46], [2.79, -6.99, 23.45], [1.88, -8.58, 23.45], [4.41, -4.16, 22.5], [3.71, -8.58, 21.93], [1.28, -9.55, 21.15], [3.34, -5.99, 21.15], [5.83, -4.99, 20.78], [7.2, -5.77, 33.02], [-0.51, -3.06, 32.39], [-3.19, -7.69, 32.39], [5.55, -8.62, 32.17], [4.67, -10.15, 32.17], [7.2, -5.77, 31.29], [-1.85, -5.37, 30.75], [4.06, -11.2, 30.1], [6.16, -7.57, 30.1], [0.24, -1.76, 29.45], [5.11, -9.39, 28.84], [-2.59, -6.66, 27.88], [-1.11, -4.09, 27.88], [7.65, -4.99, 27.88], [6.74, -6.56, 27.88], [5.11, -9.39, 26.91], [0.24, -1.76, 26.3], [6.15, -7.58, 25.66], [4.06, -11.19, 25.66], [-1.85, -5.37, 25.04], [7.2, -5.77, 24.42], [-0.51, -3.05, 23.46], [-3.19, -7.69, 23.46], [5.56, -8.59, 23.44], [4.64, -10.17, 23.44], [7.2, -5.78, 22.52], [-1.84, -5.38, 22.0], [4.09, -11.15, 21.14], [6.13, -7.63, 21.14], [0.24, -1.75, 20.8], [1.63, -2.56, 33.02], [2.27, -4.66, 32.39], [-0.4, -9.29, 32.39], [-0.02, -5.41, 32.17], [-0.9, -6.94, 32.17], [1.63, -2.56, 31.29], [0.93, -6.98, 30.75], [-1.51, -7.99, 30.1], [0.59, -4.36, 30.1], [3.02, -3.36, 29.45], [-0.46, -6.17, 28.84], [0.19, -8.26, 27.88], [1.68, -5.69, 27.88], [2.09, -1.77, 27.88], [1.17, -3.35, 27.88], [-0.46, -6.17, 26.91], [3.02, -3.36, 26.3], [0.59, -4.37, 25.67], [-1.5, -7.98, 25.67], [0.93, -6.98, 25.05], [1.63, -2.56, 24.41], [2.28, -4.65, 23.46], [-0.41, -9.3, 23.46], [-0.0, -5.37, 23.46], [-0.92, -6.97, 23.46], [1.63, -2.56, 22.52], [0.93, -6.97, 22.04], [-1.44, -7.93, 21.08], [0.56, -4.44, 21.09], [3.0, -3.35, 20.76]], "relaxed_positions_A": [[0.0, -6.42, 7.3], [-1.39, -5.62, 9.59], [1.39, -7.23, 11.84], [-0.02, -6.42, 14.09], [-1.45, -5.59, 16.35], [-1.36, -7.19, 18.59], [-1.39, -4.01, 7.3], [5.57, -8.03, 9.59], [0.0, -4.82, 11.84], [-1.41, -4.01, 14.09], [5.54, -8.07, 16.47], [-2.66, -4.89, 19.32], [4.18, -8.83, 7.3], [2.78, -8.03, 9.59], [5.57, -9.64, 11.84], [4.14, -8.82, 14.17], [2.78, -8.03, 16.74], [2.94, -9.7, 19.07], [2.78, -6.42, 7.3], [1.39, -5.62, 9.59], [4.17, -7.23, 11.84], [2.77, -6.46, 14.11], [1.37, -5.67, 16.38], [1.41, -7.24, 19.42], [1.39, -4.01, 7.3], [0.0, -3.21, 9.59], [2.78, -4.82, 11.84], [1.43, -4.05, 14.08], [0.03, -3.24, 16.32], [-0.02, -4.87, 18.59], [0.0, -1.6, 7.3], [6.96, -5.62, 9.59], [1.39, -2.41, 11.84], [0.04, -1.63, 14.07], [6.99, -5.64, 16.28], [-1.35, -2.4, 18.63], [5.57, -6.42, 7.3], [4.18, -5.62, 9.59], [6.96, -7.23, 11.84], [5.58, -6.47, 14.08], [4.12, -5.74, 16.3], [4.3, -7.34, 19.07], [4.18, -4.01, 7.3], [2.78, -3.21, 9.59], [5.57, -4.82, 11.84], [4.25, -4.06, 14.07], [2.87, -3.26, 16.3], [2.77, -4.99, 18.66], [-1.39, -8.83, 7.3], [-2.78, -8.03, 9.59], [4.17, -2.41, 11.84], [-1.35, -8.86, 14.08], [-2.75, -8.05, 16.32], [1.51, -2.48, 18.59], [-2.78, -6.42, 7.3], [4.18, -10.44, 9.59], [-1.39, -7.23, 11.84], [-2.8, -6.41, 14.09], [4.19, -10.4, 16.47], [0.01, -0.05, 18.63], [2.78, -11.24, 7.3], [1.39, -10.44, 9.59], [8.35, -4.82, 11.84], [2.83, -11.24, 14.08], [1.47, -10.34, 16.3], [5.49, -4.78, 18.32], [1.39, -8.83, 7.3], [0.0, -8.03, 9.59], [2.78, -9.64, 11.84], [1.41, -8.81, 14.11], [0.03, -7.99, 16.38], [0.14, -9.55, 18.66], [4.45, -4.19, 33.05], [5.09, -6.29, 32.43], [2.41, -10.92, 32.43], [2.8, -7.03, 32.2], [1.92, -8.56, 32.2], [4.45, -4.18, 31.32], [3.75, -8.6, 30.79], [1.31, -9.62, 30.13], [3.41, -5.98, 30.13], [5.84, -4.99, 29.49], [2.36, -7.8, 28.87], [3.01, -9.89, 27.91], [4.49, -7.32, 27.91], [4.9, -3.4, 27.91], [3.99, -4.97, 27.91], [2.36, -7.8, 26.95], [5.84, -4.99, 26.34], [3.4, -5.99, 25.68], [1.32, -9.6, 25.68], [3.75, -8.6, 25.03], [4.45, -4.18, 24.42], [5.1, -6.27, 23.45], [2.41, -10.93, 23.45], [2.83, -7.01, 23.43], [1.92, -8.6, 23.43], [4.45, -4.18, 22.48], [3.75, -8.6, 21.88], [1.31, -9.57, 21.13], [3.37, -6.0, 21.13], [5.87, -5.0, 20.76], [7.23, -5.79, 33.05], [-0.48, -3.07, 32.43], [-3.15, -7.71, 32.43], [5.59, -8.64, 32.2], [4.7, -10.17, 32.2], [7.23, -5.79, 31.32], [-1.81, -5.39, 30.79], [4.09, -11.22, 30.13], [6.19, -7.59, 30.13], [0.27, -1.77, 29.49], [5.14, -9.4, 28.87], [-2.56, -6.67, 27.91], [-1.07, -4.1, 27.91], [7.69, -5.0, 27.91], [6.78, -6.58, 27.91], [5.14, -9.4, 26.95], [0.27, -1.77, 26.34], [6.18, -7.6, 25.68], [4.1, -11.21, 25.68], [-1.82, -5.39, 25.05], [7.23, -5.79, 24.42], [-0.47, -3.06, 23.45], [-3.15, -7.72, 23.45], [5.59, -8.61, 23.42], [4.68, -10.19, 23.42], [7.24, -5.79, 22.5], [-1.81, -5.39, 21.98], [4.12, -11.18, 21.13], [6.17, -7.63, 21.14], [0.28, -1.77, 20.77], [1.67, -2.58, 33.05], [2.31, -4.68, 32.43], [-0.37, -9.31, 32.43], [0.02, -5.43, 32.2], [-0.86, -6.96, 32.2], [1.67, -2.58, 31.32], [0.97, -7.0, 30.79], [-1.47, -8.01, 30.13], [0.63, -4.38, 30.13], [3.06, -3.38, 29.49], [-0.42, -6.19, 28.87], [0.23, -8.28, 27.91], [1.71, -5.71, 27.91], [2.12, -1.79, 27.91], [1.21, -3.36, 27.91], [-0.42, -6.19, 26.95], [3.06, -3.38, 26.34], [0.62, -4.39, 25.68], [-1.46, -7.99, 25.68], [0.97, -7.0, 25.06], [1.66, -2.58, 24.42], [2.31, -4.66, 23.45], [-0.38, -9.32, 23.45], [0.03, -5.39, 23.45], [-0.89, -6.99, 23.45], [1.66, -2.58, 22.5], [0.97, -6.99, 22.04], [-1.4, -7.95, 21.05], [0.61, -4.46, 21.05], [3.04, -3.37, 20.76]], "largest_force_eV_per_A": 0.073}, "run_times": ["structure search with the learned potential PET-MAD and D3 (162 atoms): 361 s on 16 vCPUs (AMD EPYC).", "r²SCAN+rVV10 relaxation of a slab in our DFT code, 8 runs (72 to 162 atoms): 64 to 1,494 s each on 16 vCPUs (AMD EPYC).", "r²SCAN+rVV10 single point of a slab in our DFT code, 7 runs (72 to 162 atoms): 67 to 534 s each on 16 vCPUs (AMD EPYC, Intel Xeon)."]}